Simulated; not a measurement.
{"formula": "Mg2TaVO6", "space_group": "P2_1/m", "property": "Bader charges", "method": {"name": "r²SCAN+U (U = 1 eV on V), with Bader's analysis of the density", "program": "our DFT code", "known_error": "In our tests on over 100 crystals, our DFT code's and VASP's mean charges of an element differed by 0.01 e in the median, and by about 0.3 e at most, in perchlorates, where our DFT code's match a calculation with all the electrons."}, "notes": ["Sites are numbered by element in the order of the structure's list, and are given only where an element's atoms differ by 0.05 e or more.", "A Bader charge is not an oxidation state: in a salt it's usually smaller, and in an alloy it also counts how the atoms share the space.", "Our own script averages the atoms' charges, and gives any maximum of the density on a bond between two like atoms of a non-metal or metalloid to those atoms.", "The values leave out spin–orbit coupling.", "The remaining notes are on the crystal's structure and ground state.", "In our tests on oxides, the gap in r²SCAN with a U missed measured ones by 0.5 eV on average, and was about as often too wide as too narrow.", "r²SCAN+U can choose the wrong magnetic order, or give one to a crystal that really has none."], "structure": {"cell": {"a": 5.15, "b": 7.513, "c": 5.347, "beta": 90.84}, "sites": [["Mg", "2e", 0.005, 0.25, 0.5387], ["Mg", "2e", 0.5188, 0.25, 0.0694], ["Ta", "2a", 0, 0, 0], ["V", "2d", 0.5, 0, 0.5], ["O", "2e", 0.1345, 0.25, 0.9386], ["O", "2e", 0.3779, 0.25, 0.4333], ["O", "4f", 0.1696, 0.5688, 0.6908], ["O", "4f", 0.319, 0.5683, 0.1813]], "relaxed_in": "r²SCAN+U (U = 1 eV on V)", "starting_structure": "a calculated one from the Alexandria database"}, "values": {"mean_charges_e": {"Mg": 1.77, "Ta": 2.99, "V": 1.97, "O": -1.42}, "charges_of_unlike_sites_e": {"O1": -1.43, "O2": -1.45, "O3": -1.42, "O4": -1.39}, "mean_basin_volumes_Å3": {"Mg": 5.0, "Ta": 8.8, "V": 7.8, "O": 12.8}}, "ground_state": {"method": "r²SCAN+U", "program": "our DFT code", "energy_above_hull_meV_per_atom": 91, "magnetic_order": "antiferromagnetic"}, "run_times": {"this_property": ["Our DFT code, r²SCAN+U single point with Bader charges (40 atoms, 96 k-points, spin-polarised): 34 s on 16 vCPUs (AMD EPYC)."]}}